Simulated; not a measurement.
{"formula": "BiInSe3", "space_group": "Cmc2_1", "property": "second-order optical susceptibility", "method": {"name": "r²SCAN perturbation theory to third order, for the electrons at low frequency with the ions held, on the structure from r²SCAN+rVV10", "program": "The DFT code, with our own scripts for the figures over directions", "known_error": "In our tests on CdTe, ZnGeP₂, GaAs and ZnO, whose gaps in r²SCAN are under 1.5 eV, the largest entries were 1.2, 1.2, 1.35 and 3.2 times those measured with infrared light (ZnO's by Zu et al., arXiv:2304.14532), and a smaller entry was far rougher."}, "notes": ["The response has local fields but no excitons, and keeps r²SCAN's own gap, which is about 1.5 eV on its k-mesh, though a mesh can miss the band edges.", "d is half of χ⁽²⁾, in Voigt's notation with x, y and z along a, b and c. Symmetry, and Kleinman's at low frequency, gives the entries that aren't listed, and all change sign in the inverted crystal.", "A powder's d is Kurtz and Perry's root mean square over orientations, which ignores phase matching. The largest d is a size, without its sign.", "If spin–orbit coupling, which this response leaves out, makes the real gap narrower than r²SCAN's is without it, the electrons' response is probably larger.", "Where a cation has a lone pair, as Pb, Bi and Sn can, r²SCAN can greatly overstate the polar distortion, as it did in PbTiO₃ and Sn₂P₂S₆.", "The tests that give the known error had no compound of Bi.", "The remaining notes are on the crystal's structure and ground state.", "Without spin–orbit coupling, the gap in r²SCAN+rVV10 of a compound of Pb, Bi or Po can be far wider than the real one, as it is in PbTe and Bi₂Te₃.", "With spin–orbit coupling a gap in r²SCAN+rVV10 is usually too narrow, so it needn't be nearer the real one than the gap without."], "caution": "The crystal's structure or ground state is in some doubt; see the notes after the results.", "structure": {"cell": {"a": 3.973, "b": 20.005, "c": 7.055}, "sites": [["Bi", "4a", 0, 0.1527, 0], ["In", "4a", 0, 0.3497, 0.0138], ["Se", "4a", 0, 0.0824, 0.3436], ["Se", "4a", 0, 0.2397, 0.6437], ["Se", "4a", 0, 0.4256, 0.3335]], "relaxed_in": "r²SCAN+rVV10", "starting_structure": "a calculated one from the Alexandria database"}, "values": {"powder_d_pm_per_V": 19.4, "largest_d_with_pump_and_harmonic_polarised_alike_pm_per_V": 33.2, "light_polarised_for_that_d": "along c", "d_pm_per_V": {"d33": -33.2, "d32": -17.2, "d31": 3.03}, "refractive_indices_for_light_polarised": {"along a": 3.434, "along b": 2.898, "along c": 3.271}, "miller_ratio_pm_per_V": 0.024}, "ground_state": {"method": "r²SCAN+rVV10", "program": "dft", "energy_above_hull_meV_per_atom": 24, "magnetic_order": "none"}, "notes_on_the_results": {"notes": ["Miller's ratio is the powder's d over the cube of the mean linear susceptibility. The run bounds its own numerical error at 0.06 pm/V in an entry of d.", "The remaining notes are on the crystal's structure and ground state.", "In a separate calculation of its elastic constants at 0 K, a strain lowered the structure's energy, so it came out mechanically unstable. These values are for it undistorted.", "Another structure of this formula, one built by analogy in space group P2_1/m, lies 22 meV per atom below the crystal."]}, "run_times": {"this_property": ["r²SCAN DFPT Raman tensors and χ⁽²⁾ with their ground state (10 atoms, 36 k-points, 576-point k-mesh for the density and further k-points of its own for the field's response): 6.4 min on 16 vCPUs (AMD EPYC)."]}}